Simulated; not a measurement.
{"series": "HF splitting across the bonds of amorphous GeSe", "what_changes": "the bond", "about": "These values are gathered from the members' own records, and the series may have further members that aren't given here. A pair of members is compared in the methods that have both. The methods disagree on it if two put it in opposite orders, each by more than any stated margin, and it's otherwise too close to tell if one is within that margin. Signs are counted likewise. A percentage is null where the mean size is within the margin. Agreement between methods doesn't show that they're right.", "quantities": [{"quantity": "the lowest top over the free gas, in eV", "methods_and_checks": ["Plane-wave PAW DFT in VASP 6.6.1, at Γ, in periodic amorphous cells with no surface, which a learned potential quenched or annealed and DFT relaxed. The learned potential PET-MAD searched the bonds, and r²SCAN+rVV10 repeated a few. The other methods are single points at its structures. A molecule H–Y splits across a bond M–X, to give M–Y and X–H. It reacts, with no second one to help it, and energies have no zero-point term. A top is a path's highest saddle, and its barrier counts from the lowest minimum found before it, inside the film. A lowest value is among the few bonds that DFT repeated, and a typical one is a mean over about three near the potential's median. Energies over the free gas include the strain of making room in a cell of fixed volume, which a surface would spare, and which can outweigh the bonds' own energies in a dense film or for a large molecule. At a metal, Y usually ends among several cations, of which M is only one and needn't be the nearest, so a film's different bonds can give much the same products. In a silicate X may have no second Si, so that the reaction there cuts no bridge between two Si. These reactions missed our thin check against measurements: the lowest energies of reaction were about 1.1 eV (530%) too low, the measured ones lay between our lowest and typical ones, and one of three orders was wrong. In small molecules all four functionals put such tops about 0.2 eV (15%) under CCSD(T)'s, so their agreement doesn't bound the error. A typical value is also unsure by about 0.2 eV (11 to 27%), from the choice of bonds. In films with a metal, a harder search moved values by up to 0.4 eV (about half their size), and a large molecule's typical ones by far more."], "members": [{"member": "Ge–Ge", "r²SCAN+rVV10": 0.55, "r²SCAN": 0.71, "rev-vdW-DF2": 0.41, "PBE0-D3(BJ)": 0.64}, {"member": "Ge–Se", "note": "M and X stay bonded.", "r²SCAN+rVV10": 0.19, "r²SCAN": 0.35, "rev-vdW-DF2": 0.04, "PBE0-D3(BJ)": 0.42}], "agreement": {"margin": 0.1, "all methods": {"on_each_member's_sign": {"agree": 1, "disagree": 0, "too_close_to_tell": 1}, "on_each_pair's_order": {"agree": 1, "disagree": 0}}, "r²SCAN against r²SCAN+rVV10": {"on_each_member's_sign": {"agree": 2, "disagree": 0}, "on_each_pair's_order": {"agree": 1, "disagree": 0}, "mean_difference": 0.16, "mean_absolute_difference_as_percent_of_the_mean_size": 43.2, "mean_absolute_difference_in_changes_between_members_as_percent_of_their_mean_size": 0.0}, "rev-vdW-DF2 against r²SCAN+rVV10": {"on_each_member's_sign": {"agree": 1, "disagree": 0, "too_close_to_tell": 1}, "on_each_pair's_order": {"agree": 1, "disagree": 0}, "mean_difference": -0.145, "mean_absolute_difference_as_percent_of_the_mean_size": 39.2, "mean_absolute_difference_in_changes_between_members_as_percent_of_their_mean_size": 2.8}, "PBE0-D3(BJ) against r²SCAN+rVV10": {"on_each_member's_sign": {"agree": 2, "disagree": 0}, "on_each_pair's_order": {"agree": 1, "disagree": 0}, "mean_difference": 0.16, "mean_absolute_difference_as_percent_of_the_mean_size": 43.2, "mean_absolute_difference_in_changes_between_members_as_percent_of_their_mean_size": 38.9}}}, {"quantity": "the barrier at the bond with the lowest top, in eV", "methods_and_checks": ["Plane-wave PAW DFT in VASP 6.6.1, at Γ, in periodic amorphous cells with no surface, which a learned potential quenched or annealed and DFT relaxed. The learned potential PET-MAD searched the bonds, and r²SCAN+rVV10 repeated a few. The other methods are single points at its structures. A molecule H–Y splits across a bond M–X, to give M–Y and X–H. It reacts, with no second one to help it, and energies have no zero-point term. A top is a path's highest saddle, and its barrier counts from the lowest minimum found before it, inside the film. A lowest value is among the few bonds that DFT repeated, and a typical one is a mean over about three near the potential's median. Energies over the free gas include the strain of making room in a cell of fixed volume, which a surface would spare, and which can outweigh the bonds' own energies in a dense film or for a large molecule. At a metal, Y usually ends among several cations, of which M is only one and needn't be the nearest, so a film's different bonds can give much the same products. In a silicate X may have no second Si, so that the reaction there cuts no bridge between two Si. These reactions missed our thin check against measurements: the lowest energies of reaction were about 1.1 eV (530%) too low, the measured ones lay between our lowest and typical ones, and one of three orders was wrong. In small molecules all four functionals put such tops about 0.2 eV (15%) under CCSD(T)'s, so their agreement doesn't bound the error. A typical value is also unsure by about 0.2 eV (11 to 27%), from the choice of bonds. In films with a metal, a harder search moved values by up to 0.4 eV (about half their size), and a large molecule's typical ones by far more."], "members": [{"member": "Ge–Ge", "r²SCAN+rVV10": 0.69, "r²SCAN": 0.7, "rev-vdW-DF2": 0.5, "PBE0-D3(BJ)": 0.7}, {"member": "Ge–Se", "note": "M and X stay bonded.", "r²SCAN+rVV10": 0.57, "r²SCAN": 0.57, "rev-vdW-DF2": 0.37, "PBE0-D3(BJ)": 0.69}], "agreement": {"margin": 0.1, "all methods": {"on_each_member's_sign": {"agree": 2, "disagree": 0}, "on_each_pair's_order": {"agree": 0, "disagree": 0, "too_close_to_tell": 1}}, "r²SCAN against r²SCAN+rVV10": {"on_each_member's_sign": {"agree": 2, "disagree": 0}, "on_each_pair's_order": {"agree": 1, "disagree": 0}, "mean_difference": 0.005, "mean_absolute_difference_as_percent_of_the_mean_size": 0.8, "mean_absolute_difference_in_changes_between_members_as_percent_of_their_mean_size": 8.3}, "rev-vdW-DF2 against r²SCAN+rVV10": {"on_each_member's_sign": {"agree": 2, "disagree": 0}, "on_each_pair's_order": {"agree": 1, "disagree": 0}, "mean_difference": -0.195, "mean_absolute_difference_as_percent_of_the_mean_size": 31.0, "mean_absolute_difference_in_changes_between_members_as_percent_of_their_mean_size": 8.3}, "PBE0-D3(BJ) against r²SCAN+rVV10": {"on_each_member's_sign": {"agree": 2, "disagree": 0}, "on_each_pair's_order": {"agree": 0, "disagree": 0, "too_close_to_tell": 1}, "mean_difference": 0.065, "mean_absolute_difference_as_percent_of_the_mean_size": 10.3, "mean_absolute_difference_in_changes_between_members_as_percent_of_their_mean_size": 91.7}}}, {"quantity": "the lowest energy of reaction, in eV", "methods_and_checks": ["Plane-wave PAW DFT in VASP 6.6.1, at Γ, in periodic amorphous cells with no surface, which a learned potential quenched or annealed and DFT relaxed. The learned potential PET-MAD searched the bonds, and r²SCAN+rVV10 repeated a few. The other methods are single points at its structures. A molecule H–Y splits across a bond M–X, to give M–Y and X–H. It reacts, with no second one to help it, and energies have no zero-point term. A top is a path's highest saddle, and its barrier counts from the lowest minimum found before it, inside the film. A lowest value is among the few bonds that DFT repeated, and a typical one is a mean over about three near the potential's median. Energies over the free gas include the strain of making room in a cell of fixed volume, which a surface would spare, and which can outweigh the bonds' own energies in a dense film or for a large molecule. At a metal, Y usually ends among several cations, of which M is only one and needn't be the nearest, so a film's different bonds can give much the same products. In a silicate X may have no second Si, so that the reaction there cuts no bridge between two Si. These reactions missed our thin check against measurements: the lowest energies of reaction were about 1.1 eV (530%) too low, the measured ones lay between our lowest and typical ones, and one of three orders was wrong. In small molecules all four functionals put such tops about 0.2 eV (15%) under CCSD(T)'s, so their agreement doesn't bound the error. A typical value is also unsure by about 0.2 eV (11 to 27%), from the choice of bonds. In films with a metal, a harder search moved values by up to 0.4 eV (about half their size), and a large molecule's typical ones by far more."], "members": [{"member": "Ge–Ge", "r²SCAN+rVV10": -0.26, "r²SCAN": -0.13, "rev-vdW-DF2": -0.2, "PBE0-D3(BJ)": -0.06}, {"member": "Ge–Se", "r²SCAN+rVV10": -0.28, "r²SCAN": -0.13, "rev-vdW-DF2": -0.11, "PBE0-D3(BJ)": -0.08}], "agreement": {"margin": 0.1, "all methods": {"on_each_member's_sign": {"agree": 0, "disagree": 0, "too_close_to_tell": 2}, "on_each_pair's_order": {"agree": 0, "disagree": 0, "too_close_to_tell": 1}}, "r²SCAN against r²SCAN+rVV10": {"on_each_member's_sign": {"agree": 2, "disagree": 0}, "on_each_pair's_order": {"agree": 0, "disagree": 0, "too_close_to_tell": 1}, "mean_difference": 0.14, "mean_absolute_difference_as_percent_of_the_mean_size": 51.9, "mean_absolute_difference_in_changes_between_members_as_percent_of_their_mean_size": null}, "rev-vdW-DF2 against r²SCAN+rVV10": {"on_each_member's_sign": {"agree": 2, "disagree": 0}, "on_each_pair's_order": {"agree": 0, "disagree": 0, "too_close_to_tell": 1}, "mean_difference": 0.115, "mean_absolute_difference_as_percent_of_the_mean_size": 42.6, "mean_absolute_difference_in_changes_between_members_as_percent_of_their_mean_size": null}, "PBE0-D3(BJ) against r²SCAN+rVV10": {"on_each_member's_sign": {"agree": 0, "disagree": 0, "too_close_to_tell": 2}, "on_each_pair's_order": {"agree": 0, "disagree": 0, "too_close_to_tell": 1}, "mean_difference": 0.2, "mean_absolute_difference_as_percent_of_the_mean_size": 74.1, "mean_absolute_difference_in_changes_between_members_as_percent_of_their_mean_size": null}}}, {"quantity": "a typical top over the free gas, in eV", "methods_and_checks": ["Plane-wave PAW DFT in VASP 6.6.1, at Γ, in periodic amorphous cells with no surface, which a learned potential quenched or annealed and DFT relaxed. The learned potential PET-MAD searched the bonds, and r²SCAN+rVV10 repeated a few. The other methods are single points at its structures. A molecule H–Y splits across a bond M–X, to give M–Y and X–H. It reacts, with no second one to help it, and energies have no zero-point term. A top is a path's highest saddle, and its barrier counts from the lowest minimum found before it, inside the film. A lowest value is among the few bonds that DFT repeated, and a typical one is a mean over about three near the potential's median. Energies over the free gas include the strain of making room in a cell of fixed volume, which a surface would spare, and which can outweigh the bonds' own energies in a dense film or for a large molecule. At a metal, Y usually ends among several cations, of which M is only one and needn't be the nearest, so a film's different bonds can give much the same products. In a silicate X may have no second Si, so that the reaction there cuts no bridge between two Si. These reactions missed our thin check against measurements: the lowest energies of reaction were about 1.1 eV (530%) too low, the measured ones lay between our lowest and typical ones, and one of three orders was wrong. In small molecules all four functionals put such tops about 0.2 eV (15%) under CCSD(T)'s, so their agreement doesn't bound the error. A typical value is also unsure by about 0.2 eV (11 to 27%), from the choice of bonds. In films with a metal, a harder search moved values by up to 0.4 eV (about half their size), and a large molecule's typical ones by far more."], "members": [{"member": "Ge–Ge", "note": "It's over 3 bonds. The potential found a path of this reaction's own at only 8 of 24 random bonds.", "r²SCAN+rVV10": 1.45, "r²SCAN": 1.61, "rev-vdW-DF2": 1.38, "PBE0-D3(BJ)": 1.7}, {"member": "Ge–Se", "note": "It's over 3 bonds. The potential found a path of this reaction's own at only 15 of 24 random bonds. M and X stay bonded at 1 of them.", "r²SCAN+rVV10": 1.07, "r²SCAN": 1.22, "rev-vdW-DF2": 1.04, "PBE0-D3(BJ)": 1.29}], "agreement": {"margin": 0.1, "all methods": {"on_each_member's_sign": {"agree": 2, "disagree": 0}, "on_each_pair's_order": {"agree": 1, "disagree": 0}}, "r²SCAN against r²SCAN+rVV10": {"on_each_member's_sign": {"agree": 2, "disagree": 0}, "on_each_pair's_order": {"agree": 1, "disagree": 0}, "mean_difference": 0.155, "mean_absolute_difference_as_percent_of_the_mean_size": 12.3, "mean_absolute_difference_in_changes_between_members_as_percent_of_their_mean_size": 2.6}, "rev-vdW-DF2 against r²SCAN+rVV10": {"on_each_member's_sign": {"agree": 2, "disagree": 0}, "on_each_pair's_order": {"agree": 1, "disagree": 0}, "mean_difference": -0.05, "mean_absolute_difference_as_percent_of_the_mean_size": 4.0, "mean_absolute_difference_in_changes_between_members_as_percent_of_their_mean_size": 10.5}, "PBE0-D3(BJ) against r²SCAN+rVV10": {"on_each_member's_sign": {"agree": 2, "disagree": 0}, "on_each_pair's_order": {"agree": 1, "disagree": 0}, "mean_difference": 0.235, "mean_absolute_difference_as_percent_of_the_mean_size": 18.7, "mean_absolute_difference_in_changes_between_members_as_percent_of_their_mean_size": 7.9}}}, {"quantity": "a typical barrier, in eV", "methods_and_checks": ["Plane-wave PAW DFT in VASP 6.6.1, at Γ, in periodic amorphous cells with no surface, which a learned potential quenched or annealed and DFT relaxed. The learned potential PET-MAD searched the bonds, and r²SCAN+rVV10 repeated a few. The other methods are single points at its structures. A molecule H–Y splits across a bond M–X, to give M–Y and X–H. It reacts, with no second one to help it, and energies have no zero-point term. A top is a path's highest saddle, and its barrier counts from the lowest minimum found before it, inside the film. A lowest value is among the few bonds that DFT repeated, and a typical one is a mean over about three near the potential's median. Energies over the free gas include the strain of making room in a cell of fixed volume, which a surface would spare, and which can outweigh the bonds' own energies in a dense film or for a large molecule. At a metal, Y usually ends among several cations, of which M is only one and needn't be the nearest, so a film's different bonds can give much the same products. In a silicate X may have no second Si, so that the reaction there cuts no bridge between two Si. These reactions missed our thin check against measurements: the lowest energies of reaction were about 1.1 eV (530%) too low, the measured ones lay between our lowest and typical ones, and one of three orders was wrong. In small molecules all four functionals put such tops about 0.2 eV (15%) under CCSD(T)'s, so their agreement doesn't bound the error. A typical value is also unsure by about 0.2 eV (11 to 27%), from the choice of bonds. In films with a metal, a harder search moved values by up to 0.4 eV (about half their size), and a large molecule's typical ones by far more."], "members": [{"member": "Ge–Ge", "note": "It's over 3 bonds. The potential found a path of this reaction's own at only 8 of 24 random bonds.", "r²SCAN+rVV10": 1.63, "r²SCAN": 1.63, "rev-vdW-DF2": 1.47, "PBE0-D3(BJ)": 1.79}, {"member": "Ge–Se", "note": "It's over 3 bonds. The potential found a path of this reaction's own at only 15 of 24 random bonds. M and X stay bonded at 1 of them.", "r²SCAN+rVV10": 1.2, "r²SCAN": 1.22, "rev-vdW-DF2": 1.07, "PBE0-D3(BJ)": 1.34}], "agreement": {"margin": 0.1, "all methods": {"on_each_member's_sign": {"agree": 2, "disagree": 0}, "on_each_pair's_order": {"agree": 1, "disagree": 0}}, "r²SCAN against r²SCAN+rVV10": {"on_each_member's_sign": {"agree": 2, "disagree": 0}, "on_each_pair's_order": {"agree": 1, "disagree": 0}, "mean_difference": 0.01, "mean_absolute_difference_as_percent_of_the_mean_size": 0.7, "mean_absolute_difference_in_changes_between_members_as_percent_of_their_mean_size": 4.7}, "rev-vdW-DF2 against r²SCAN+rVV10": {"on_each_member's_sign": {"agree": 2, "disagree": 0}, "on_each_pair's_order": {"agree": 1, "disagree": 0}, "mean_difference": -0.145, "mean_absolute_difference_as_percent_of_the_mean_size": 10.2, "mean_absolute_difference_in_changes_between_members_as_percent_of_their_mean_size": 7.0}, "PBE0-D3(BJ) against r²SCAN+rVV10": {"on_each_member's_sign": {"agree": 2, "disagree": 0}, "on_each_pair's_order": {"agree": 1, "disagree": 0}, "mean_difference": 0.15, "mean_absolute_difference_as_percent_of_the_mean_size": 10.6, "mean_absolute_difference_in_changes_between_members_as_percent_of_their_mean_size": 4.7}}}, {"quantity": "a typical energy of reaction, in eV", "methods_and_checks": ["Plane-wave PAW DFT in VASP 6.6.1, at Γ, in periodic amorphous cells with no surface, which a learned potential quenched or annealed and DFT relaxed. The learned potential PET-MAD searched the bonds, and r²SCAN+rVV10 repeated a few. The other methods are single points at its structures. A molecule H–Y splits across a bond M–X, to give M–Y and X–H. It reacts, with no second one to help it, and energies have no zero-point term. A top is a path's highest saddle, and its barrier counts from the lowest minimum found before it, inside the film. A lowest value is among the few bonds that DFT repeated, and a typical one is a mean over about three near the potential's median. Energies over the free gas include the strain of making room in a cell of fixed volume, which a surface would spare, and which can outweigh the bonds' own energies in a dense film or for a large molecule. At a metal, Y usually ends among several cations, of which M is only one and needn't be the nearest, so a film's different bonds can give much the same products. In a silicate X may have no second Si, so that the reaction there cuts no bridge between two Si. These reactions missed our thin check against measurements: the lowest energies of reaction were about 1.1 eV (530%) too low, the measured ones lay between our lowest and typical ones, and one of three orders was wrong. In small molecules all four functionals put such tops about 0.2 eV (15%) under CCSD(T)'s, so their agreement doesn't bound the error. A typical value is also unsure by about 0.2 eV (11 to 27%), from the choice of bonds. In films with a metal, a harder search moved values by up to 0.4 eV (about half their size), and a large molecule's typical ones by far more."], "members": [{"member": "Ge–Ge", "note": "It's over 3 bonds. The potential found a path of this reaction's own at only 8 of 24 random bonds.", "r²SCAN+rVV10": 0.25, "r²SCAN": 0.39, "rev-vdW-DF2": 0.31, "PBE0-D3(BJ)": 0.45}, {"member": "Ge–Se", "note": "It's over 3 bonds. The potential found a path of this reaction's own at only 15 of 24 random bonds. M and X stay bonded at 1 of them.", "r²SCAN+rVV10": 0.57, "r²SCAN": 0.72, "rev-vdW-DF2": 0.59, "PBE0-D3(BJ)": 0.76}], "agreement": {"margin": 0.1, "all methods": {"on_each_member's_sign": {"agree": 2, "disagree": 0}, "on_each_pair's_order": {"agree": 1, "disagree": 0}}, "r²SCAN against r²SCAN+rVV10": {"on_each_member's_sign": {"agree": 2, "disagree": 0}, "on_each_pair's_order": {"agree": 1, "disagree": 0}, "mean_difference": 0.145, "mean_absolute_difference_as_percent_of_the_mean_size": 35.4, "mean_absolute_difference_in_changes_between_members_as_percent_of_their_mean_size": 3.1}, "rev-vdW-DF2 against r²SCAN+rVV10": {"on_each_member's_sign": {"agree": 2, "disagree": 0}, "on_each_pair's_order": {"agree": 1, "disagree": 0}, "mean_difference": 0.04, "mean_absolute_difference_as_percent_of_the_mean_size": 9.8, "mean_absolute_difference_in_changes_between_members_as_percent_of_their_mean_size": 12.5}, "PBE0-D3(BJ) against r²SCAN+rVV10": {"on_each_member's_sign": {"agree": 2, "disagree": 0}, "on_each_pair's_order": {"agree": 1, "disagree": 0}, "mean_difference": 0.195, "mean_absolute_difference_as_percent_of_the_mean_size": 47.6, "mean_absolute_difference_in_changes_between_members_as_percent_of_their_mean_size": 3.1}}}]}